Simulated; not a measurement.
{"series": "on hydroxylated α-Al₂O₃(0001), with 15.3 bridging OH per nm²: SiH₃L binds at O–H and loses L as HL", "what_changes": "the ligand L", "about": "These values are gathered from the members' own records, and the series may have further members that aren't given here. A pair of members is compared in the methods that have both. The methods disagree on it if two put it in opposite orders, each by more than any stated margin, and it's otherwise too close to tell if one is within that margin. Signs are counted likewise. A percentage is null where the mean size is within the margin. Agreement between methods doesn't show that they're right.", "quantities": [{"quantity": "the barrier from the lowest earlier minimum on the surface to the saddle, in eV", "methods_and_checks": ["Plane-wave PAW DFT on slabs in VASP 6.6.1, with no zero-point terms. A learned potential proposed the structures, r²SCAN+rVV10 converged them, and any other method is a single point on those. This sort of step missed our check against measurements. Against 4 measured apparent activation energies, of silanes with silica's OH and of water with Al–CH₃, with zero-point terms added, r²SCAN+rVV10 was off by 0.27 eV on average (31% of their mean size), and too low in 2. On the same structures the error was 0.26 eV (30%) in HSE06-D3(BJ), 0.28 eV (33%) in rev-vdW-DF2, 0.48 eV (56%) in RPBE. Of 5 differences over 0.3 eV between those cases, r²SCAN+rVV10 had the right sign in 3, and was off by 0.45 eV (55%) on average. One reference was measured in supercritical CO₂, and one is our slope through two measured rates. No barrier of a metal precursor, or on a nitride, was checked. As a rough test of energies, one molecule's ligand exchanges in r²SCAN+rVV10 released this share of a whole cycle's measured heat, which includes the film's condensation: 72% for Al₂O₃. These checks, and any counts of repeated searches, are from calculations in our DFT code, another code. On our DFT code's structures for 81 cases, VASP's barriers and energies differed from that code's by a mean 0.016 eV in r²SCAN+rVV10 (1.4% of their mean size), by 0.009 eV or less in HSE06-D3(BJ) and RPBE (under 1%), and by 0.031 eV in rev-vdW-DF2 (3%). In the 38 quickest of 64 cases that were repeated whole, r²SCAN+rVV10's values differed by a median 0.013 eV (1%). But three of those searches ended with another path or site, and had values up to fourfold, or 1.5 eV, apart. RPBE has no dispersion term, so can put a state that dispersion binds, as it does a large adsorbed molecule, far too high. The methods' agreement is therefore also counted without it."], "members": [{"member": "Cl", "r²SCAN+rVV10": 0.7, "HSE06-D3(BJ)": 0.66, "rev-vdW-DF2": 0.68, "RPBE": 0.96}, {"member": "NEt₂", "note": "Its own record lists a doubt.", "r²SCAN+rVV10": 0.94, "HSE06-D3(BJ)": 0.9, "rev-vdW-DF2": 0.87, "RPBE": 1.22}], "agreement": {"margin": 0.03, "all methods but RPBE": {"on_each_member's_sign": {"agree": 2, "disagree": 0}, "on_each_pair's_order": {"agree": 1, "disagree": 0}}, "all methods": {"on_each_member's_sign": {"agree": 2, "disagree": 0}, "on_each_pair's_order": {"agree": 1, "disagree": 0}}, "HSE06-D3(BJ) against r²SCAN+rVV10": {"on_each_member's_sign": {"agree": 2, "disagree": 0}, "on_each_pair's_order": {"agree": 1, "disagree": 0}, "mean_difference": -0.04, "mean_absolute_difference_as_percent_of_the_mean_size": 4.9, "mean_absolute_difference_in_changes_between_members_as_percent_of_their_mean_size": 0.0}, "rev-vdW-DF2 against r²SCAN+rVV10": {"on_each_member's_sign": {"agree": 2, "disagree": 0}, "on_each_pair's_order": {"agree": 1, "disagree": 0}, "mean_difference": -0.045, "mean_absolute_difference_as_percent_of_the_mean_size": 5.5, "mean_absolute_difference_in_changes_between_members_as_percent_of_their_mean_size": 20.8}, "RPBE against r²SCAN+rVV10": {"on_each_member's_sign": {"agree": 2, "disagree": 0}, "on_each_pair's_order": {"agree": 1, "disagree": 0}, "mean_difference": 0.27, "mean_absolute_difference_as_percent_of_the_mean_size": 32.9, "mean_absolute_difference_in_changes_between_members_as_percent_of_their_mean_size": 8.3}}}, {"quantity": "the largest rise on the whole way from the reactants to the products, any desorption included, in eV", "methods_and_checks": ["Plane-wave PAW DFT on slabs in VASP 6.6.1, with no zero-point terms. A learned potential proposed the structures, r²SCAN+rVV10 converged them, and any other method is a single point on those. This sort of step missed our check against measurements. Against 4 measured apparent activation energies, of silanes with silica's OH and of water with Al–CH₃, with zero-point terms added, r²SCAN+rVV10 was off by 0.27 eV on average (31% of their mean size), and too low in 2. On the same structures the error was 0.26 eV (30%) in HSE06-D3(BJ), 0.28 eV (33%) in rev-vdW-DF2, 0.48 eV (56%) in RPBE. Of 5 differences over 0.3 eV between those cases, r²SCAN+rVV10 had the right sign in 3, and was off by 0.45 eV (55%) on average. One reference was measured in supercritical CO₂, and one is our slope through two measured rates. No barrier of a metal precursor, or on a nitride, was checked. As a rough test of energies, one molecule's ligand exchanges in r²SCAN+rVV10 released this share of a whole cycle's measured heat, which includes the film's condensation: 72% for Al₂O₃. These checks, and any counts of repeated searches, are from calculations in our DFT code, another code. On our DFT code's structures for 81 cases, VASP's barriers and energies differed from that code's by a mean 0.016 eV in r²SCAN+rVV10 (1.4% of their mean size), by 0.009 eV or less in HSE06-D3(BJ) and RPBE (under 1%), and by 0.031 eV in rev-vdW-DF2 (3%). In the 38 quickest of 64 cases that were repeated whole, r²SCAN+rVV10's values differed by a median 0.013 eV (1%). But three of those searches ended with another path or site, and had values up to fourfold, or 1.5 eV, apart. RPBE has no dispersion term, so can put a state that dispersion binds, as it does a large adsorbed molecule, far too high. The methods' agreement is therefore also counted without it."], "members": [{"member": "Cl", "r²SCAN+rVV10": 0.73, "HSE06-D3(BJ)": 0.73, "rev-vdW-DF2": 0.68, "RPBE": 1.09}, {"member": "NEt₂", "note": "Its own record lists a doubt.", "r²SCAN+rVV10": 0.94, "HSE06-D3(BJ)": 0.9, "rev-vdW-DF2": 0.87, "RPBE": 1.54}], "agreement": {"margin": 0.03, "all methods but RPBE": {"on_each_member's_sign": {"agree": 2, "disagree": 0}, "on_each_pair's_order": {"agree": 1, "disagree": 0}}, "all methods": {"on_each_member's_sign": {"agree": 2, "disagree": 0}, "on_each_pair's_order": {"agree": 1, "disagree": 0}}, "HSE06-D3(BJ) against r²SCAN+rVV10": {"on_each_member's_sign": {"agree": 2, "disagree": 0}, "on_each_pair's_order": {"agree": 1, "disagree": 0}, "mean_difference": -0.02, "mean_absolute_difference_as_percent_of_the_mean_size": 2.4, "mean_absolute_difference_in_changes_between_members_as_percent_of_their_mean_size": 19.0}, "rev-vdW-DF2 against r²SCAN+rVV10": {"on_each_member's_sign": {"agree": 2, "disagree": 0}, "on_each_pair's_order": {"agree": 1, "disagree": 0}, "mean_difference": -0.06, "mean_absolute_difference_as_percent_of_the_mean_size": 7.2, "mean_absolute_difference_in_changes_between_members_as_percent_of_their_mean_size": 9.5}, "RPBE against r²SCAN+rVV10": {"on_each_member's_sign": {"agree": 2, "disagree": 0}, "on_each_pair's_order": {"agree": 1, "disagree": 0}, "mean_difference": 0.48, "mean_absolute_difference_as_percent_of_the_mean_size": 57.5, "mean_absolute_difference_in_changes_between_members_as_percent_of_their_mean_size": 114.3}}}, {"quantity": "the saddle's energy from the gas, in eV", "methods_and_checks": ["Plane-wave PAW DFT on slabs in VASP 6.6.1, with no zero-point terms. A learned potential proposed the structures, r²SCAN+rVV10 converged them, and any other method is a single point on those. This sort of step missed our check against measurements. Against 4 measured apparent activation energies, of silanes with silica's OH and of water with Al–CH₃, with zero-point terms added, r²SCAN+rVV10 was off by 0.27 eV on average (31% of their mean size), and too low in 2. On the same structures the error was 0.26 eV (30%) in HSE06-D3(BJ), 0.28 eV (33%) in rev-vdW-DF2, 0.48 eV (56%) in RPBE. Of 5 differences over 0.3 eV between those cases, r²SCAN+rVV10 had the right sign in 3, and was off by 0.45 eV (55%) on average. One reference was measured in supercritical CO₂, and one is our slope through two measured rates. No barrier of a metal precursor, or on a nitride, was checked. As a rough test of energies, one molecule's ligand exchanges in r²SCAN+rVV10 released this share of a whole cycle's measured heat, which includes the film's condensation: 72% for Al₂O₃. These checks, and any counts of repeated searches, are from calculations in our DFT code, another code. On our DFT code's structures for 81 cases, VASP's barriers and energies differed from that code's by a mean 0.016 eV in r²SCAN+rVV10 (1.4% of their mean size), by 0.009 eV or less in HSE06-D3(BJ) and RPBE (under 1%), and by 0.031 eV in rev-vdW-DF2 (3%). In the 38 quickest of 64 cases that were repeated whole, r²SCAN+rVV10's values differed by a median 0.013 eV (1%). But three of those searches ended with another path or site, and had values up to fourfold, or 1.5 eV, apart. RPBE has no dispersion term, so can put a state that dispersion binds, as it does a large adsorbed molecule, far too high. The methods' agreement is therefore also counted without it."], "members": [{"member": "Cl", "r²SCAN+rVV10": 0.25, "HSE06-D3(BJ)": 0.12, "rev-vdW-DF2": 0.26, "RPBE": 1.09}, {"member": "NEt₂", "note": "Its own record lists a doubt.", "r²SCAN+rVV10": 0.22, "HSE06-D3(BJ)": 0.11, "rev-vdW-DF2": 0.21, "RPBE": 1.54}], "agreement": {"margin": 0.03, "all methods but RPBE": {"on_each_member's_sign": {"agree": 2, "disagree": 0}, "on_each_pair's_order": {"agree": 0, "disagree": 0, "too_close_to_tell": 1}}, "all methods": {"on_each_member's_sign": {"agree": 2, "disagree": 0}, "on_each_pair's_order": {"agree": 0, "disagree": 1}}, "HSE06-D3(BJ) against r²SCAN+rVV10": {"on_each_member's_sign": {"agree": 2, "disagree": 0}, "on_each_pair's_order": {"agree": 0, "disagree": 0, "too_close_to_tell": 1}, "mean_difference": -0.12, "mean_absolute_difference_as_percent_of_the_mean_size": 51.1, "mean_absolute_difference_in_changes_between_members_as_percent_of_their_mean_size": null}, "rev-vdW-DF2 against r²SCAN+rVV10": {"on_each_member's_sign": {"agree": 2, "disagree": 0}, "on_each_pair's_order": {"agree": 0, "disagree": 0, "too_close_to_tell": 1}, "mean_difference": 0.0, "mean_absolute_difference_as_percent_of_the_mean_size": 4.3, "mean_absolute_difference_in_changes_between_members_as_percent_of_their_mean_size": null}, "RPBE against r²SCAN+rVV10": {"on_each_member's_sign": {"agree": 2, "disagree": 0}, "on_each_pair's_order": {"agree": 0, "disagree": 0, "too_close_to_tell": 1}, "mean_difference": 1.08, "mean_absolute_difference_as_percent_of_the_mean_size": 459.6, "mean_absolute_difference_in_changes_between_members_as_percent_of_their_mean_size": null}}}, {"quantity": "the adsorption energy, in eV", "methods_and_checks": ["Plane-wave PAW DFT on slabs in VASP 6.6.1, with no zero-point terms. A learned potential proposed the structures, r²SCAN+rVV10 converged them, and any other method is a single point on those. This sort of step missed our check against measurements. Against 4 measured apparent activation energies, of silanes with silica's OH and of water with Al–CH₃, with zero-point terms added, r²SCAN+rVV10 was off by 0.27 eV on average (31% of their mean size), and too low in 2. On the same structures the error was 0.26 eV (30%) in HSE06-D3(BJ), 0.28 eV (33%) in rev-vdW-DF2, 0.48 eV (56%) in RPBE. Of 5 differences over 0.3 eV between those cases, r²SCAN+rVV10 had the right sign in 3, and was off by 0.45 eV (55%) on average. One reference was measured in supercritical CO₂, and one is our slope through two measured rates. No barrier of a metal precursor, or on a nitride, was checked. As a rough test of energies, one molecule's ligand exchanges in r²SCAN+rVV10 released this share of a whole cycle's measured heat, which includes the film's condensation: 72% for Al₂O₃. These checks, and any counts of repeated searches, are from calculations in our DFT code, another code. On our DFT code's structures for 81 cases, VASP's barriers and energies differed from that code's by a mean 0.016 eV in r²SCAN+rVV10 (1.4% of their mean size), by 0.009 eV or less in HSE06-D3(BJ) and RPBE (under 1%), and by 0.031 eV in rev-vdW-DF2 (3%). In the 38 quickest of 64 cases that were repeated whole, r²SCAN+rVV10's values differed by a median 0.013 eV (1%). But three of those searches ended with another path or site, and had values up to fourfold, or 1.5 eV, apart. RPBE has no dispersion term, so can put a state that dispersion binds, as it does a large adsorbed molecule, far too high. The methods' agreement is therefore also counted without it."], "members": [{"member": "Cl", "r²SCAN+rVV10": -0.45, "HSE06-D3(BJ)": -0.54, "rev-vdW-DF2": -0.42, "RPBE": 0.13}, {"member": "NEt₂", "note": "Its own record lists a doubt.", "r²SCAN+rVV10": -0.72, "HSE06-D3(BJ)": -0.79, "rev-vdW-DF2": -0.66, "RPBE": 0.31}], "agreement": {"margin": 0.03, "all methods but RPBE": {"on_each_member's_sign": {"agree": 2, "disagree": 0}, "on_each_pair's_order": {"agree": 1, "disagree": 0}}, "all methods": {"on_each_member's_sign": {"agree": 0, "disagree": 2}, "on_each_pair's_order": {"agree": 0, "disagree": 1}}, "HSE06-D3(BJ) against r²SCAN+rVV10": {"on_each_member's_sign": {"agree": 2, "disagree": 0}, "on_each_pair's_order": {"agree": 1, "disagree": 0}, "mean_difference": -0.08, "mean_absolute_difference_as_percent_of_the_mean_size": 13.7, "mean_absolute_difference_in_changes_between_members_as_percent_of_their_mean_size": 7.4}, "rev-vdW-DF2 against r²SCAN+rVV10": {"on_each_member's_sign": {"agree": 2, "disagree": 0}, "on_each_pair's_order": {"agree": 1, "disagree": 0}, "mean_difference": 0.045, "mean_absolute_difference_as_percent_of_the_mean_size": 7.7, "mean_absolute_difference_in_changes_between_members_as_percent_of_their_mean_size": 11.1}, "RPBE against r²SCAN+rVV10": {"on_each_member's_sign": {"agree": 0, "disagree": 2}, "on_each_pair's_order": {"agree": 0, "disagree": 1}, "mean_difference": 0.805, "mean_absolute_difference_as_percent_of_the_mean_size": 137.6, "mean_absolute_difference_in_changes_between_members_as_percent_of_their_mean_size": 166.7}}}, {"quantity": "the reaction energy, in eV", "methods_and_checks": ["Plane-wave PAW DFT on slabs in VASP 6.6.1, with no zero-point terms. A learned potential proposed the structures, r²SCAN+rVV10 converged them, and any other method is a single point on those. This sort of step missed our check against measurements. Against 4 measured apparent activation energies, of silanes with silica's OH and of water with Al–CH₃, with zero-point terms added, r²SCAN+rVV10 was off by 0.27 eV on average (31% of their mean size), and too low in 2. On the same structures the error was 0.26 eV (30%) in HSE06-D3(BJ), 0.28 eV (33%) in rev-vdW-DF2, 0.48 eV (56%) in RPBE. Of 5 differences over 0.3 eV between those cases, r²SCAN+rVV10 had the right sign in 3, and was off by 0.45 eV (55%) on average. One reference was measured in supercritical CO₂, and one is our slope through two measured rates. No barrier of a metal precursor, or on a nitride, was checked. As a rough test of energies, one molecule's ligand exchanges in r²SCAN+rVV10 released this share of a whole cycle's measured heat, which includes the film's condensation: 72% for Al₂O₃. These checks, and any counts of repeated searches, are from calculations in our DFT code, another code. On our DFT code's structures for 81 cases, VASP's barriers and energies differed from that code's by a mean 0.016 eV in r²SCAN+rVV10 (1.4% of their mean size), by 0.009 eV or less in HSE06-D3(BJ) and RPBE (under 1%), and by 0.031 eV in rev-vdW-DF2 (3%). In the 38 quickest of 64 cases that were repeated whole, r²SCAN+rVV10's values differed by a median 0.013 eV (1%). But three of those searches ended with another path or site, and had values up to fourfold, or 1.5 eV, apart. RPBE has no dispersion term, so can put a state that dispersion binds, as it does a large adsorbed molecule, far too high. The methods' agreement is therefore also counted without it."], "members": [{"member": "Cl", "r²SCAN+rVV10": -0.22, "HSE06-D3(BJ)": -0.29, "rev-vdW-DF2": -0.2, "RPBE": 0.28}, {"member": "NEt₂", "note": "Its own record lists a doubt.", "r²SCAN+rVV10": -0.81, "HSE06-D3(BJ)": -0.87, "rev-vdW-DF2": -0.75, "RPBE": -0.46}], "agreement": {"margin": 0.03, "all methods but RPBE": {"on_each_member's_sign": {"agree": 2, "disagree": 0}, "on_each_pair's_order": {"agree": 1, "disagree": 0}}, "all methods": {"on_each_member's_sign": {"agree": 1, "disagree": 1}, "on_each_pair's_order": {"agree": 1, "disagree": 0}}, "HSE06-D3(BJ) against r²SCAN+rVV10": {"on_each_member's_sign": {"agree": 2, "disagree": 0}, "on_each_pair's_order": {"agree": 1, "disagree": 0}, "mean_difference": -0.065, "mean_absolute_difference_as_percent_of_the_mean_size": 12.6, "mean_absolute_difference_in_changes_between_members_as_percent_of_their_mean_size": 1.7}, "rev-vdW-DF2 against r²SCAN+rVV10": {"on_each_member's_sign": {"agree": 2, "disagree": 0}, "on_each_pair's_order": {"agree": 1, "disagree": 0}, "mean_difference": 0.04, "mean_absolute_difference_as_percent_of_the_mean_size": 7.8, "mean_absolute_difference_in_changes_between_members_as_percent_of_their_mean_size": 6.8}, "RPBE against r²SCAN+rVV10": {"on_each_member's_sign": {"agree": 1, "disagree": 1}, "on_each_pair's_order": {"agree": 1, "disagree": 0}, "mean_difference": 0.425, "mean_absolute_difference_as_percent_of_the_mean_size": 82.5, "mean_absolute_difference_in_changes_between_members_as_percent_of_their_mean_size": 25.4}}}]}